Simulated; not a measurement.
{"formula": "Y2Zn3Ge", "space_group": "Pmm2", "property": "relaxed structure and formation energy", "method": {"name": "r²SCAN", "program": "dft", "known_error": "On alloys and other crystals with few anions or none in our tests, it missed measured formation enthalpies by 0.05 eV per atom and volumes by 1.5% on average. Its competing phases and elements may have used any of our builds. Put on one zero, their energies agreed within 0.13 meV per atom in nine of ten, but about one magnetic run in fifty ended in another state."}, "notes": ["A learned potential took the relaxation's first steps, and DFT finished it. No distortion of lower symmetry was looked for, except any that an order of spins or orbitals brings, so the crystal may be unstable against one.", "The hull is built from a list of measured and predicted phases of these elements, in the same method. Most of those were relaxed by a learned potential and then loosely by DFT, which in a few left the potential's cell as it was.", "In our tests the cohesive energies of 22 transition metals missed by 0.4 eV per atom on average, and a compound carries its elements' errors in proportion.", "The states at the Fermi level are averaged over about 0.1 eV.", "A label such as Y1 counts that element's sites, in the structure's order.", "The formation energy is relative to hcp Y (ferromagnetic in r²SCAN, unlike the real metal; the moments lower that metal by about 40 meV per Y atom), hcp Zn and diamond Ge."], "structure": {"cell": {"a": 3.923, "b": 4.201, "c": 7.394}, "sites": [["Y", "1a", 0, 0, 0], ["Y", "1b", 0, 0.5, 0.478], ["Zn", "1c", 0.5, 0, 0.3273], ["Zn", "1c", 0.5, 0, 0.6569], ["Zn", "1d", 0.5, 0.5, 0.8175], ["Ge", "1d", 0.5, 0.5, 0.1506]], "relaxed_in": "r²SCAN", "before_relaxation": {"source": "a calculated one, made by putting other elements into a structure from the Materials Project or the Crystallography Open Database and relaxing it with the learned potential PET-OMat", "space_group": "Pmm2", "cell": {"a": 3.633, "b": 4.408, "c": 7.61}, "sites": [["Y", "1a", 0, 0, 0], ["Y", "1b", 0, 0.5, 0.4865], ["Zn", "1c", 0.5, 0, 0.335], ["Zn", "1c", 0.5, 0, 0.6648], ["Zn", "1d", 0.5, 0.5, 0.8184], ["Ge", "1d", 0.5, 0.5, 0.1552]]}}, "values": {"formation_energy_eV_per_atom": -0.585, "energy_above_hull_meV_per_atom": 37, "cohesive_energy_eV_per_atom": 3.34, "band_gap_eV": 0.0, "states_at_fermi_level_per_eV_per_atom": 0.51, "unenhanced_sommerfeld_coefficient_mJ_per_K2_per_mol_of_atoms": 1.21, "density_g_per_cm3": 6.09, "volume_Å3_per_atom": 20.31, "magnetic_order": "none", "dimensions_of_bonding": 3, "is_polar": true, "nearest_neighbours_Å": {"Zn–Zn": 2.41, "Zn–Ge": 2.46, "Y–Ge": 3.08, "Y–Zn": 3.08}, "neighbours": {"Y1": "4 Ge at 3.08 Å and 8 Zn (2 at 3.12, 4 at 3.17 and 2 at 3.21 Å)", "Y2": "10 Zn (4 at 3.08, 4 at 3.16 and 2 at 3.19 Å) and 2 Ge at 3.12 Å", "Zn1": "1 Zn at 2.44 Å, 2 Ge at 2.47 Å and 6 Y (4 at 3.08 and 2 at 3.12 Å)", "Zn2": "3 Zn (2 at 2.41 and 1 at 2.44 Å) and 6 Y (4 at 3.16 and 2 at 3.21 Å)", "Zn3": "2 Zn at 2.41 Å, 1 Ge at 2.46 Å and 6 Y (4 at 3.17 and 2 at 3.19 Å)", "Ge": "3 Zn (1 at 2.46 and 2 at 2.47 Å) and 6 Y (4 at 3.08 and 2 at 3.12 Å)"}, "shortest_distances_of_other_pairs_Å": {"Y–Y": 3.92, "Ge–Ge": 3.92}, "lowest_mixture_of_other_formulas": [{"formula": "Y2Zn5Ge", "space_group": "Cmcm", "share_of_atoms": 0.606, "formation_energy_eV_per_atom": -0.537, "structure_is_from": "Alexandria"}, {"formula": "Y4Ge3", "space_group": "I-43d", "share_of_atoms": 0.212, "formation_energy_eV_per_atom": -1.013, "structure_is_by_analogy": true}, {"formula": "YZn2", "space_group": "Imma", "share_of_atoms": 0.182, "formation_energy_eV_per_atom": -0.453, "structure_is_by_analogy": true}], "energy_above_that_mixture_meV_per_atom": 37}, "notes_on_the_results": {"notes": ["Another structure of this formula, one from Alexandria in space group Fmmm, lies 17 meV per atom below the crystal. That structure has a formation energy of −0.602 eV per atom and 19.9 Å³ per atom, and is listed with 12 atoms in its primitive cell. On its own mesh of k-points, that structure's gap is zero in r²SCAN.", "No lower state came from starting with parallel or opposed spins."]}, "run_times": {"relaxation_and_ground_state": ["r²SCAN single point, 11 runs: from 6 s (6 atoms, 280 k-points, light settings) to 21 s (12 atoms, 144 k-points, spin-polarised, light settings) on 4 vCPUs, summing to 2.4 min.", "r²SCAN single point, 2 runs (12 atoms, spin-polarised, light settings): 12 s (147 k-points) and 17 s (144 k-points) on 16 vCPUs (AMD EPYC).", "r²SCAN relaxation, 2 runs (6 atoms): 21 s (320 k-points, 6 steps) and 25 s (720 k-points, 4 steps) on 4 vCPUs.", "r²SCAN single point with band energies (6 atoms, 392 k-points, bands at 296 k-points): 12 s on 16 vCPUs (AMD EPYC).", "Together these used 24 vCPU-minutes."]}}